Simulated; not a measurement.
{"series": "H between the atoms in different crystals, at a charge of 0, as a scatterer of heat", "what_changes": "the host, in order of its own conductivity", "about": "These values are gathered from the members' own records, and the series may have further members that aren't given here. A pair of members is compared in the methods that have both. The methods disagree on it if two put it in opposite orders, each by more than any stated margin, and it's otherwise too close to tell if one is within that margin. Signs are counted likewise. A percentage is null where the mean size is within the margin. Agreement between methods doesn't show that they're right.", "quantities": [{"quantity": "the thermal resistivity that 1e20 defects per cm³ add at 300 K, in m K/kW", "methods_and_checks": ["Each value is from VASP's force constants in that method, our T-matrix for one defect, and phono3py's Boltzmann equation, with our own sum over the three lowest branches. HSE06 and PBEsol take part of their force constants from r²SCAN, so the three aren't independent. Scattering by free carriers is left out, and for dopants that give them the measured added resistivity is typically four times r²SCAN's. For other impurities r²SCAN's is typically off by a factor of 1.6, either way. Both missed our pass mark of 1.5. Defects nearly always lower the conductivity, so the tally of signs says little here."], "members": [{"member": "cubic BN", "r²SCAN": 0.699, "HSE06": 0.691, "PBEsol": 0.662}, {"member": "BAs", "note": "It's rough in every method, for a reason that its own record gives.", "r²SCAN": 4.66, "HSE06": 4.59, "PBEsol": 4.57}, {"member": "diamond", "r²SCAN": 0.437, "HSE06": 0.396, "PBEsol": 0.443}], "agreement": {"all methods": {"on_each_member's_sign": {"agree": 3, "disagree": 0}, "on_each_pair's_order": {"agree": 3, "disagree": 0}}, "HSE06 against r²SCAN": {"on_each_member's_sign": {"agree": 3, "disagree": 0}, "on_each_pair's_order": {"agree": 3, "disagree": 0}, "mean_difference": -0.0397, "mean_absolute_difference_as_percent_of_the_mean_size": 2.1, "mean_absolute_difference_in_changes_between_members_as_percent_of_their_mean_size": 1.5}, "PBEsol against r²SCAN": {"on_each_member's_sign": {"agree": 3, "disagree": 0}, "on_each_pair's_order": {"agree": 3, "disagree": 0}, "mean_difference": -0.0403, "mean_absolute_difference_as_percent_of_the_mean_size": 2.3, "mean_absolute_difference_in_changes_between_members_as_percent_of_their_mean_size": 2.3}}}, {"quantity": "the fall in the conductivity, as a mean over directions, at 300 K with 1e20 defects per cm³, in per cent", "methods_and_checks": ["Each value is from VASP's force constants in that method, our T-matrix for one defect, and phono3py's Boltzmann equation, with our own sum over the three lowest branches. HSE06 and PBEsol take part of their force constants from r²SCAN, so the three aren't independent. Scattering by free carriers is left out, and for dopants that give them the measured added resistivity is typically four times r²SCAN's. For other impurities r²SCAN's is typically off by a factor of 1.6, either way. Both missed our pass mark of 1.5. Defects nearly always lower the conductivity, so the tally of signs says little here."], "members": [{"member": "cubic BN", "r²SCAN": 35.5, "HSE06": 37.8, "PBEsol": 35.8}, {"member": "BAs", "note": "It's rough in every method, for a reason that its own record gives.", "r²SCAN": 87.1, "HSE06": 88.1, "PBEsol": 85.1}, {"member": "diamond", "r²SCAN": 49.6, "HSE06": 49.9, "PBEsol": 49.6}], "agreement": {"margin": 1.0, "all methods": {"on_each_member's_sign": {"agree": 3, "disagree": 0}, "on_each_pair's_order": {"agree": 3, "disagree": 0}}, "HSE06 against r²SCAN": {"on_each_member's_sign": {"agree": 3, "disagree": 0}, "on_each_pair's_order": {"agree": 3, "disagree": 0}, "mean_difference": 1.2, "mean_absolute_difference_as_percent_of_the_mean_size": 2.1, "mean_absolute_difference_in_changes_between_members_as_percent_of_their_mean_size": 3.9}, "PBEsol against r²SCAN": {"on_each_member's_sign": {"agree": 3, "disagree": 0}, "on_each_pair's_order": {"agree": 3, "disagree": 0}, "mean_difference": -0.567, "mean_absolute_difference_as_percent_of_the_mean_size": 1.3, "mean_absolute_difference_in_changes_between_members_as_percent_of_their_mean_size": 4.5}}}]}